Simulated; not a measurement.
{"formula": "Ba2PdZn2", "space_group": "C2/m", "property": "relaxed structure and formation energy", "method": {"name": "r²SCAN", "program": "dft", "known_error": "On alloys and other crystals with few anions or none in our tests, it missed measured formation enthalpies by 0.05 eV per atom and volumes by 1.5% on average. Its competing phases and elements may have used any of our builds. Put on one zero, their energies agreed within 0.13 meV per atom in nine of ten, but about one magnetic run in fifty ended in another state."}, "notes": ["A learned potential took the relaxation's first steps, and DFT finished it. No distortion of lower symmetry was looked for, except any that an order of spins or orbitals brings, so the crystal may be unstable against one.", "The hull is built from a list of measured and predicted phases of these elements, in the same method. Most of those were relaxed by a learned potential and then loosely by DFT, which in a few left the potential's cell as it was.", "In our tests the cohesive energies of 22 transition metals missed by 0.4 eV per atom on average, and a compound carries its elements' errors in proportion.", "The states at the Fermi level are averaged over about 0.1 eV.", "A label such as Ba1 counts that element's sites, in the structure's order.", "The formation energy is relative to bcc Ba, fcc Pd (ferromagnetic in r²SCAN, unlike the real metal; the moments lower that metal by about 10 meV per Pd atom) and hcp Zn.", "Our list of phases has no other structure of this formula, so none was compared."], "values": {"formation_energy_eV_per_atom": -0.389, "energy_above_hull_meV_per_atom": 30, "cohesive_energy_eV_per_atom": 2.61, "band_gap_eV": 0.0, "states_at_fermi_level_per_eV_per_atom": 0.6, "unenhanced_sommerfeld_coefficient_mJ_per_K2_per_mol_of_atoms": 1.41, "density_g_per_cm3": 5.62, "volume_Å3_per_atom": 30.23, "magnetic_order": "none", "dimensions_of_bonding": 3, "is_polar": false, "nearest_neighbours_Å": {"Pd–Zn": 2.59, "Ba–Zn": 3.34, "Ba–Pd": 3.36}, "neighbours": {"Ba1": "6 Zn at 3.34 to 3.62 Å and 2 Pd at 3.36 Å", "Ba2": "4 Pd (2 at 3.40, 1 at 3.55 and 1 at 3.58 Å) and 7 Zn at 3.44 to 3.56 Å", "Pd": "3 Zn at 2.59 Å and 6 Ba at 3.36 to 3.58 Å", "Zn1": "2 Pd at 2.59 Å, 1 Zn at 2.68 Å and 6 Ba at 3.37 to 3.50 Å", "Zn2": "1 Pd at 2.59 Å, 7 Ba at 3.34 to 3.62 Å and 1 Zn at 3.49 Å"}, "lowest_mixture_of_other_formulas": [{"formula": "Ba2PdZn", "space_group": "R3m", "share_of_atoms": 0.64, "formation_energy_eV_per_atom": -0.456, "structure_is_from": "OQMD"}, {"formula": "BaZn5", "space_group": "Cmcm", "share_of_atoms": 0.24, "formation_energy_eV_per_atom": -0.26, "structure_is_from": "the Materials Project"}, {"formula": "BaPdZn", "space_group": "P6_3/mmc", "share_of_atoms": 0.12, "formation_energy_eV_per_atom": -0.546, "structure_is_from": "OQMD"}], "energy_above_that_mixture_meV_per_atom": 30}, "structure": {"cell": {"a": 12.123, "b": 4.428, "c": 12.264, "beta": 113.3}, "sites": [["Ba", "4i", 0.0889, 0, 0.3889], ["Ba", "4i", 0.2992, 0, 0.8654], ["Pd", "4i", 0.4274, 0, 0.1807], ["Zn", "4i", 0.0364, 0, 0.9099], ["Zn", "4i", 0.3742, 0, 0.3657]], "relaxed_in": "r²SCAN", "before_relaxation": {"source": "a calculated one from the Alexandria database", "space_group": "C2/m", "cell": {"a": 12.225, "b": 4.484, "c": 12.381, "beta": 114.32}, "sites": [["Ba", "4i", 0.0909, 0, 0.3892], ["Ba", "4i", 0.2986, 0, 0.8647], ["Pd", "4i", 0.4287, 0, 0.1822], ["Zn", "4i", 0.0362, 0, 0.9095], ["Zn", "4i", 0.3749, 0, 0.368]]}}, "notes_on_the_results": {"notes": ["The relaxed crystal is itself among the listed phases, one from Alexandria.", "No lower state came from starting with parallel or opposed spins."]}, "run_times": {"relaxation_and_ground_state": ["The learned potential PET-MAD, first guess at the structure, which DFT may not use (10 atoms): 9 s on 4 vCPUs (Intel Xeon).", "r²SCAN single point, 4 runs (10 atoms): from 13 s (120 k-points, light settings) to 46 s (36 k-points, spin-polarised) on 4 vCPUs (AMD EPYC), summing to 92 s.", "r²SCAN single point, 9 runs: from 11 s (10 atoms, 288 k-points) to 35 s (20 atoms, 72 k-points, spin-polarised, light settings) on 16 vCPUs (AMD EPYC), summing to 2.8 min.", "r²SCAN relaxation (10 atoms, 135 k-points, 5 steps): 16 s on 16 vCPUs (AMD EPYC).", "r²SCAN single point with band energies (10 atoms, 180 k-points, bands at 236 k-points): 16 s on 16 vCPUs (AMD EPYC).", "Together these used 59 vCPU-minutes."]}}